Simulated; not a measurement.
{"formula": "Y3RuO7", "space_group": "C222_1", "property": "surface energy and band edges", "of": {"face": "(1 1 0)", "terminations": ["half a plane of O, with 2 O at 0.26 Å, Y at 0.86 Å, Y at 0.94 Å, Y at 1.20 Å, Y at 1.28 Å, 2 O at 1.88 Å, 2 O at 2.17 Å and 3 O at 3.68 Å beneath it as cut", "half a plane of O, with 3 O at 1.47 Å, Y2Ru2 at 1.88 Å, 3 O at 2.30 Å, 2 O at 3.80 Å and 2 O at 4.09 Å beneath it as cut"]}, "method": {"name": "r²SCAN on a slab, with HSE06 for the band edges that are marked so", "program": "dft"}, "notes": ["The cut leaves half of one plane on each side, and a face that ends in a whole plane can have very different values.", "The cut breaks 17.0 Y–O (2.20 to 2.81 Å) and 2.1 Ru–O (1.97 Å) bonds per nm², for the two new faces together.", "The slab's two sides differ, so its energy and stress are their means, and any pair of numbers is in the order of the terminations.", "The slab is bare and stoichiometric. A learned potential (PET-OMat) chose its cut and starting positions, from which r²SCAN relaxed it, with its middle held.", "The remaining notes are on the crystal's structure and ground state.", "r²SCAN can choose the wrong magnetic order, or give one to a crystal that really has none."], "caution": "Some of these results are doubtful; see the notes after them.", "values": {"mean_surface_energy_J_per_m2": null, "ionisation_energy_eV": null, "electron_affinity_eV": null}, "structure": {"cell": {"a": 7.414, "b": 10.412, "c": 7.361}, "sites": [["Y", "4a", 0.0211, 0, 0], ["Y", "8c", 0.2329, 0.2682, 0.7542], ["Ru", "4a", 0.5002, 0, 0], ["O", "4b", 0, 0.1301, 0.25], ["O", "4b", 0, 0.5664, 0.25], ["O", "4b", 0, 0.8622, 0.25], ["O", "8c", 0.1871, 0.3752, 0.0341], ["O", "8c", 0.2, 0.3773, 0.4739]], "relaxed_in": "r²SCAN", "starting_structure": "a calculated one from the Alexandria database", "slab": {"atoms": 66, "thickness_A": 18.1, "surface_cell": {"a": 6.39, "b": 7.36, "gamma": 90.0}}}, "ground_state": {"method": "r²SCAN", "program": "dft", "energy_above_hull_meV_per_atom": 0, "magnetic_order": "antiferromagnetic"}, "notes_on_the_results": {"notes": ["The slab, or the cell that it's set against, may not have kept the crystal's state of spins and orbitals, since the slab has under a quarter of that cell's gap. So its figures are unreliable, and none is given as a value.", "The remaining notes are on the crystal's structure and ground state.", "Without a U, the gap in r²SCAN of a compound with moments on an open d shell can be several times too narrow.", "The ground state leaves out spin–orbit coupling, which is strong on Ru, and can change or remove the moments, and with them the order and any gap."], "on_the_method": {"known_error": "None applies, since it gives no value."}}, "run_times": {"this_property": ["The learned potential PET-OMat, first guess at the structure, which DFT may not use (22 atoms): 12 s on 4 vCPUs (AMD EPYC).", "The learned potential PET-OMat, screening and relaxations of candidate slabs, 4 runs: from 1.9 min (at most 200 atoms, 1 face) to 7.9 min (at most 96 atoms, 13 faces) on 16 vCPUs (AMD EPYC), summing to 17 min.", "r²SCAN relaxation in a fixed cell, 5 runs (spin-polarised, cell with vacuum): from 72 s (44 atoms, 9 k-points, 6 steps) to 4.8 min (132 atoms, 6 k-points, 6 steps) on 16 vCPUs (AMD EPYC), summing to 13 min.", "r²SCAN relaxation in a fixed cell (44 atoms, 9 k-points, spin-polarised, cell with vacuum, 8 steps): 7 s on one H100 GPU.", "r²SCAN single point, 17 runs (spin-polarised): from 12 s (22 atoms, 48 k-points) to 5.9 min (44 atoms, 440 k-points) on 16 vCPUs, summing to 35 min.", "r²SCAN single point, 2 runs (22 atoms, spin-polarised): 91 s (120 k-points) and 1.8 min (144 k-points) on 4 vCPUs.", "r²SCAN single point (132 atoms, 40 k-points, spin-polarised, cell with vacuum): 49 min on 32 vCPUs (Intel Xeon).", "r²SCAN single point with band energies, 3 runs (spin-polarised, cell with vacuum): from 2.4 min (66 atoms, 20 k-points, bands at 20 k-points) to 7.9 min (132 atoms, 12 k-points, bands at 14 k-points) on 16 vCPUs (AMD EPYC), summing to 13 min.", "r²SCAN single point with band energies (22 atoms, 36 k-points, bands at 1 k-point, spin-polarised): 21 s on 4 vCPUs (AMD EPYC).", "HSE06 single point with band energies (22 atoms, 36 k-points, bands at 2 k-points, spin-polarised): 92 s on 16 vCPUs (AMD EPYC).", "HSE06 single point, unfinished (88 atoms, 6 k-points, spin-polarised, cell with vacuum): 5.0 h on 32 vCPUs (AMD EPYC).", "HSE06 single point, 2 runs (44 atoms, 9 k-points, spin-polarised, cell with vacuum): 30 to 44 min each on 16 vCPUs (AMD EPYC).", "Together these used 227 vCPU-hours and 7 s of an H100.", "These runs were for 4 cuts of its faces together."]}}